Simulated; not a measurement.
{"formula": "CaLaMgAg", "space_group": "F-43m", "property": "Bader charges", "method": {"name": "r²SCAN, with Bader's analysis of the density", "program": "our DFT code", "known_error": "In our tests on over 100 crystals, our DFT code's and VASP's mean charges of an element differed by 0.01 e in the median, and by about 0.3 e at most, in perchlorates, where our DFT code's match a calculation with all the electrons."}, "notes": ["A Bader charge is not an oxidation state: in a salt it's usually smaller, and in an alloy it also counts how the atoms share the space.", "Our own script averages the atoms' charges, and gives any maximum of the density on a bond between two like atoms of a non-metal or metalloid to those atoms.", "Electrons between the atoms, as in an electride, count as an atom's unless the density has a maximum there."], "structure": {"cell": {"a": 7.703}, "sites": [["Ca", "4a", 0, 0, 0], ["La", "4b", 0.5, 0.5, 0.5], ["Mg", "4c", 0.25, 0.25, 0.25], ["Ag", "4d", 0.75, 0.75, 0.75]], "relaxed_in": "r²SCAN", "starting_structure": "a calculated one from the Alexandria database"}, "values": {"mean_charges_e": {"Ca": 1.28, "La": 0.94, "Mg": -0.54, "Ag": -1.68}, "mean_basin_volumes_Å3": {"Ca": 16.3, "La": 29.8, "Mg": 29.7, "Ag": 38.4}}, "ground_state": {"method": "r²SCAN", "program": "our DFT code", "energy_above_hull_meV_per_atom": 59, "magnetic_order": "none"}, "run_times": {"this_property": ["Our DFT code, r²SCAN single point with Bader charges (4 atoms, 12×12×12 k-mesh): 18 s on 4 vCPUs (Intel Xeon)."]}}